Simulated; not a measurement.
{"formula": "C20H20S2", "space_group": "P-1", "property": "orbital make-up of the electronic states", "method": {"name": "r²SCAN+rVV10, with Löwdin's projections of the states", "program": "our DFT code", "known_error": "In our tests on 61 crystals, our DFT code and VASP agreed within 0.05 eV on a centre and 1 point on a share nine times in ten, but another choice of orbitals often changes a share by 10 to 60% of itself, and typically moves a centre by 0.1 eV, or by 0.3 for an early metal's d and 0.7 for a metal's p."}, "notes": ["Our DFT code projects the states on free atoms' orbitals, made orthogonal by Löwdin's method, and our own script averages over energy, so counts and shares are approximate.", "A shell's centre is the mean energy of the middle 80% of its filled states, over all its element's atoms, and its marks are the means around their 10% and 90% points. Its count includes its share of the bonds, so a formally empty shell has one too.", "Energies are from the valence-band top, and states are counted down to −12 eV, or −17 for C 2p and S 3p. A shell may have gaps between its marks, so its centre is a mean and needn't be a level. Weight in a distant band can pull a mark far out, and the centre too.", "The shares of the highest filled and the lowest empty state are means over any states that are degenerate with them. Those within 0.3 eV can differ, since a flatter band nearby can outweigh that state.", "The rest of the states lies in shells that aren't named, such as most elements' outer s, or in no orbital, as between the atoms.", "The remaining notes are on the crystal's structure and ground state.", "In a crystal of molecules, the gap in r²SCAN+rVV10 was typically 35 to 45% narrower than by G₀W₀ in our tests."], "values": {"filled_shells": {"C 2p": {"electrons_per_atom": 3.1, "centre_eV": null, "lower_mark_eV": null, "upper_mark_eV": -2.0}, "H 1s": {"electrons_per_atom": 0.7, "centre_eV": -5.66, "lower_mark_eV": -10.2, "upper_mark_eV": -3.3}, "S 3p": {"electrons_per_atom": 3.9, "centre_eV": -4.03, "lower_mark_eV": -8.4, "upper_mark_eV": -0.7}}, "shares_within_0.3_eV_of_the_valence_band_top_percent": {"C 2p": 79, "S 3p": 18, "H 1s": 1, "the rest": 2}, "shares_within_0.3_eV_of_the_conduction_band_bottom_percent": {"C 2p": 85, "S 3p": 8, "H 1s": 1, "the rest": 6}, "shares_of_the_highest_filled_state_percent": {"C 2p": 95, "S 3p": 2, "H 1s": 1, "the rest": 1}, "shares_of_the_lowest_empty_state_percent": {"C 2p": 84, "S 3p": 9, "H 1s": 2, "the rest": 5}}, "structure": {"cell": {"a": 4.493, "b": 7.198, "c": 12.607, "alpha": 77.5, "beta": 84.03, "gamma": 81.85}, "sites": [["C", "2i", 0.0312, 0.1215, 0.1352], ["C", "2i", 0.0954, 0.6859, 0.7281], ["C", "2i", 0.0877, 0.4483, 0.2167], ["C", "2i", 0.1271, 0.8496, 0.7679], ["C", "2i", 0.1491, 0.1322, 0.612], ["C", "2i", 0.2165, 0.2557, 0.0792], ["C", "2i", 0.2466, 0.4216, 0.1185], ["C", "2i", 0.3181, 0.9963, 0.7033], ["C", "2i", 0.3364, 0.2838, 0.5461], ["C", "2i", 0.4432, 0.5367, 0.0452], ["H", "2i", 0.0086, -0.0042, 0.1037], ["H", "2i", 0.0607, 0.8001, 0.3527], ["H", "2i", 0.0802, 0.0476, 0.5584], ["H", "2i", 0.1063, 0.5749, 0.248], ["H", "2i", 0.2217, 0.6644, 0.6526], ["H", "2i", 0.215, 0.3768, 0.4798], ["H", "2i", 0.3884, 0.0797, 0.7572], ["H", "2i", 0.399, 0.3739, 0.5978], ["H", "2i", 0.5246, 0.9245, 0.6681], ["H", "2i", 0.5454, 0.2167, 0.5104], ["S", "2i", 0.4305, 0.2465, 0.9562]], "relaxed_in": "r²SCAN+rVV10", "starting_structure": "a measured one from the Crystallography Open Database"}, "ground_state": {"method": "r²SCAN+rVV10", "program": "our DFT code", "energy_above_hull_meV_per_atom": 103, "magnetic_order": "none"}, "notes_on_the_results": {"notes": ["Part of C 2p lies far down, among the s bands, which pull its lower mark down to −11.8 eV, and can pull its centre too, which comes out at −5.71 eV, so neither is given as a value.", "The remaining notes are on the crystal's structure and ground state.", "Its volume ends 7% smaller than in the measured structure from which it began. The calculation leaves out thermal and zero-point expansion."]}, "run_times": {"this_property": ["Our DFT code, r²SCAN+rVV10 single point with density of states (42 atoms, 72 k-points, 520-point k-mesh for the density of states): 63 s on 16 vCPUs (AMD EPYC)."]}}